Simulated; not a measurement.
{"formula": "HoSeF", "space_group": "Pnma", "property": "electric field gradients and quadrupole couplings", "method": {"name": "r²SCAN", "program": "our DFT code", "known_error": "In our tests on 74 crystals, 83 quadrupole couplings of various elements lay typically 10% from the measured ones, and within 25% four times in five, though small ones can be far off."}, "notes": ["The gradients are for atoms at rest. Vzz is the tensor's principal value of largest size. A site's number counts its element's sites in the structure's order.", "The remaining notes are on the crystal's structure and ground state.", "Ho is calculated as trivalent, with its 4f electrons held in the core, so their moment and levels are left out. Its PAW file is pslibrary's, regenerated with an added f projector that was set by agreement with VASP.", "The gap in r²SCAN is usually too narrow, but the 4f levels that are left out, above all Pr's and Tb's, can really lie inside a wide gap, and make the real one narrower still."], "caution": "Some of these results are doubtful; see the notes after them.", "values": {"sites": {"Ho1": {"Vzz_1e21_V_per_m2": null}, "Ho2": {"Vzz_1e21_V_per_m2": null}, "Ho3": {"Vzz_1e21_V_per_m2": null}, "Se1": {"Vzz_1e21_V_per_m2": 3.37, "asymmetry": 0.19}, "Se2": {"Vzz_1e21_V_per_m2": 2.37, "asymmetry": 0.13}, "Se3": {"Vzz_1e21_V_per_m2": 2.76, "asymmetry": 0.65}, "F1": {"Vzz_1e21_V_per_m2": -2.02, "asymmetry": 0.03, "Vzz_axis": "at 89° to its shortest bond (to Ho)"}, "F2": {"Vzz_1e21_V_per_m2": -1.78, "asymmetry": 0.36, "Vzz_axis": "at 87° to its shortest bond (to Ho)"}, "F3": {"Vzz_1e21_V_per_m2": -2.06, "asymmetry": 0.04, "Vzz_axis": "at 81° to its shortest bond (to Ho)"}}}, "structure": {"cell": {"a": 9.931, "b": 4.043, "c": 18.713}, "sites": [["Ho", "4c", 0.0752, 0.25, 0.0808], ["Ho", "4c", 0.0913, 0.25, 0.4163], ["Ho", "4c", 0.2581, 0.25, 0.7382], ["Se", "4c", 0.3344, 0.25, 0.0143], ["Se", "4c", 0.3351, 0.25, 0.3396], ["Se", "4c", 0.4965, 0.25, 0.8213], ["F", "4c", 0.1864, 0.25, 0.195], ["F", "4c", 0.3514, 0.25, 0.6287], ["F", "4c", 0.507, 0.25, 0.5338]], "relaxed_in": "r²SCAN", "starting_structure": "a calculated one from the Materials Project"}, "ground_state": {"method": "r²SCAN", "program": "our DFT code", "energy_above_hull_meV_per_atom": 20, "magnetic_order_without_4f_moments": "none"}, "notes_on_the_results": {"notes": ["In 10²¹ V/m², Vzz comes out as +7.71 (asymmetry 0.17) at Ho1, −1.36 (asymmetry 0.95) at Ho2 and +8.98 (asymmetry 0.41) at Ho3. That isn't given as a value, since the 4f electrons are frozen as a round shell, which leaves out their own gradient.", "By Löwdin's projections, F1's p orbital along the axis of Vzz holds 1.89 electrons, and the two across it 1.85 each on average; F2's p orbital along the axis of Vzz holds 1.89 electrons, and the two across it 1.85 each on average; F3's p orbital along the axis of Vzz holds 1.90 electrons, and the two across it 1.85 each on average. These counts move charge from anions to cations, so they compare only between sites with like neighbours, and to about 0.03 electron. In our tests an imbalance of under 0.2 electron followed the gradient poorly.", "Where the asymmetry is near 1, Vzz's sign and axis say little.", "The remaining notes are on the crystal's structure and ground state.", "The crystal lies 20 meV per atom above another structure of this formula, one from the Materials Project in space group Pnma too but with its atoms arranged differently."]}, "run_times": {"this_property": ["Our DFT code, r²SCAN single point with electric field gradients (36 atoms, 60 k-points): 41 s on 16 vCPUs (Intel Xeon).", "Our DFT code, r²SCAN single point (36 atoms, 60 k-points): 66 s on 16 vCPUs (Intel Xeon).", "Together these used 29 vCPU-minutes."]}}